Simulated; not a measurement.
{"formula": "Cs2AgU2S6", "space_group": "C2/m", "property": "refractive index and optical absorption", "method": {"name": "r²SCAN+rVV10 by independent particles, moved to HSE06's gap, without excitons, local fields, phonons or spin–orbit coupling", "program": "dft"}, "notes": ["Coordinates of k are in the reciprocal axes of the conventional cell.", "The remaining notes are on the crystal's structure and ground state.", "A partly filled 5f shell has several states in r²SCAN, and a calculation can end in one that is up to 0.1 eV per atom above the lowest, with another gap and another ranking of the magnetic orders.", "The ground state's moments on uranium are the spins alone, without the orbital moments that spin–orbit coupling brings. The real moments on uranium, and their order, may be quite different, or they may vanish.", "r²SCAN puts the filled 5f levels of uranium too high and the empty ones too low, so the real gap may be much wider than r²SCAN's.", "With spin–orbit coupling a gap in r²SCAN+rVV10 is usually too narrow, so it needn't be nearer the real one than the gap without.", "r²SCAN+rVV10 can choose the wrong magnetic order, or give one to a crystal that really has none."], "caution": "Some of these results are doubtful; see the notes after them.", "structure": {"cell": {"a": 6.848, "b": 11.991, "c": 8.403, "beta": 104.14}, "sites": [["Cs", "4g", 0, 0.1579, 0], ["Ag", "2c", 0, 0, 0.5], ["U", "4h", 0, 0.3344, 0.5], ["S", "4i", 0.2994, 0, 0.3192], ["S", "8j", 0.2317, 0.1791, 0.6801]], "relaxed_in": "r²SCAN+rVV10", "starting_structure": "a calculated one from the Alexandria database"}, "values": {"refractive_index_at_589_nm": null, "onset_of_direct_absorption_at_1_per_μm_eV": null}, "ground_state": {"method": "r²SCAN+rVV10", "program": "dft", "energy_above_hull_meV_per_atom": 43, "magnetic_order": "ferromagnetic", "kind_of_order_is_decided_in_this_method": false}, "notes_on_the_results": {"notes": ["The unshifted direct gap is under 0.15 eV. The dipoles grow as one over that gap, and a shift doesn't shrink them, so the absorption near the edge can be far too high. So none of the figures in these notes is given as a value.", "Optical spectrum by independent particles, in the DFT code with r²SCAN+rVV10, without excitons, local fields, phonons or spin–orbit coupling. Every transition is moved up by 0.38 eV, which makes the least direct gap 0.53 eV, as in HSE06. That is also its band gap.", "The transition across r²SCAN+rVV10's least direct gap, at the zone-boundary point k = (0.5, 0.5, 0), is weak: its Kane energy 2|p|²/m is 0.23 eV, as a mean over polarisations. No transition at that point up to 3.0 eV higher has a mean Kane energy of 1 eV. But absorption is strong just above that gap, from transitions at other k-points, so this one doesn't describe the edge, which is given no Kane energy.", "Averaged over polarisations, absorption reaches 1 per μm (10⁴ cm⁻¹) at 0.53 eV, which is at the band gap of 0.53 eV, and 10 per μm at 0.60 eV. At 589 nm (2.10 eV) it is 12 per μm.", "Some polarisation reaches 1 per μm at 0.53 eV, and at 1.71 eV all of them do, a spread of 1.19 eV. The first polarisation lies at 39° from a and the last nearly perpendicular to the ab plane, 88° apart.", "Up to 8 eV, the mean ε₂, smoothed by 0.1 eV, has 5 peaks, of which the lowest in energy and the most prominent are 8.1 at 0.7 eV, 1.8 at 2.1 eV, 3.5 at 2.9 eV and 5.2 at 5.3 eV.", "With the ions held, the mean permittivity is 9.13 in the static limit, for a long-wave index of 3.02 and a birefringence of 1.637. At 589 nm the mean refractive index is 2.34 (2.28 at 20° from a, 2.34 nearly perpendicular to the ab plane and 2.49 at 19° from b), with a birefringence of 0.213. That photon's energy lies above the direct gap, so the index there is the real part of a complex one, and can change fast with the wavelength. The mean index rises by 0.2578 from 656 to 486 nm, for an Abbe number of 5.1, which doesn't count, since the crystal absorbs at or near those wavelengths.", "Sunlight (AM1.5G) offers 65.9 mA/cm² above the band gap of 0.53 eV, of which a film 500 nm thick on a mirror, with no reflection at its front, absorbs 60.0. With only the radiative loss of a perfect absorber with that gap, the film's efficiency would be 14.6%.", "The shift exceeds the gap that it corrects, so the strength of the absorption near the edge is uncertain. In a magnet one shift for all transitions is crude, and those within an ion's own shell, which colour many such crystals, are missing. Its magnetic order, with its orbitals, has less symmetry than the given structure, and so adds to any difference between polarisations. Domains, or warmth, would average that part out. With uranium, spin–orbit coupling could lower the edge by anything from almost nothing to about 1.2 eV, and no value from this spectrum is corrected for that. If p, d or f levels of uranium form a band edge, spin–orbit coupling mixes them, which can brighten a weak or forbidden transition, though not one that parity forbids, and can shrink the spread between polarisations. r²SCAN+rVV10 misplaces the f levels of uranium, so the transitions from or to them are unreliable.", "The remaining notes are on the crystal's structure and ground state.", "The magnetic order is undecided, since an order that lay near or below parallel spins in rougher runs has no final run on this structure.", "A distortion to a lower symmetry shifts atoms by up to 0.01 Å, which is averaged out in the structure that is given."], "on_the_method": {"known_error": "Our tests don't cover a spectrum that fails its checks."}}, "run_times": {"this_property": ["HSE06 single point with band energies, 3 runs (11 atoms, 3×3×3 k-mesh, spin-polarised): from 7.0 min to 9.8 min (both of those: bands at 8 k-points) on 16 vCPUs, summing to 25 min.", "PBEsol+U single point, 2 runs (11 atoms, 12 k-points, spin-polarised): 19 s to 2.5 min each on 4 vCPUs (Intel Xeon).", "PBEsol+U search for the lowest filling of the orbitals (11 atoms, 12 k-points, spin-polarised, light settings): 2.4 min on 4 vCPUs (Intel Xeon).", "r²SCAN+rVV10 single point with independent-particle optics, 2 runs (11 atoms, 140 k-points, spin-polarised): 2.6 min (1 k-point for the optics, 39 empty bands) and 26 min (83 empty bands, k·p interpolation between the k-points) on 16 vCPUs (Intel Xeon).", "Together these used 15 vCPU-hours."]}}